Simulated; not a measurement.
{"material": "amorphous SiO₂/largely crystalline HfO₂ with an oxide layer of 50% Ca and 50% Po", "family": "dipole layers between amorphous silica and largely crystalline hafnia", "design": {"dopant": "Ca", "codopant": "Po", "share": 50}, "added_cations_1e14_per_cm2": {"Ca": 3.63, "Po": 3.63}, "method": "Learned potentials made this structure. NEP89 quenched the two films, and PET-MAD relaxed them, and then, with every mass set to 25 u, melted the middle of the stack at 5000 K, held it at 3200 K for 4.5 ps, cooled it to 1400 K in 9 ps and then to 100 K, and relaxed it. r²SCAN at 500 eV (PAW, Γ point, dipole correction) then relaxed it for up to 12 steps, towards 0.12 eV/Å. Atoms tagged 0 stayed where the potentials put them, and those tagged 2 moved as one body. The undoped stacks' and crystalline oxides' values were calculated beforehand in the DFT code, with the same PAW files. A threshold shift is the vacuum step of a blank, which is the same stack with a layer of HfO₂, less this stack's.", "check_against_measurements": "This method missed its check: for six elements, differences between mean shifts were 0.32 V off, where 0.25 was allowed and predicting no change gives 0.44. That supports a large change's direction, and not its size. The other quantities are unchecked. No measured shift was compared for Ca. No measured shift was compared for Po.", "limits": "There is no silicon channel, gate metal or fixed charge, and the layer was put at the interface by hand. The potentials have no explicit long-range electrostatics. PET-MAD's energies favour large dipoles more than r²SCAN's do, so it probably exaggerates differences between layers. The slab's free faces can set its gap. The melt's height is fixed by an assumed volume for each oxide, which the added thickness mostly repeats.", "note": "This is one small glass. Its step scatters from glass to glass by 0.6 to 1.2 V, depending on the layer, so only the mean of many is a prediction. A state's shares are as the DFT code divides it among the atoms, and another division would give other shares.", "zero_of_the_shifts": "The blank only adds HfO₂ to HfO₂, which should shift nothing, yet its vacuum step lies 0.26 ± 0.05 V from that of the stack with no layer, for an unknown cause. So the zero of these shifts is unsure by about that much, and those from the blank were mostly more negative than the measured ones.", "threshold_shift_of_all_cells_V": {"mean": -0.968, "standard_error": 0.074, "cells": 127, "mean_from_the_stack_with_no_layer": -0.707}, "r2SCAN": {"vacuum_step_hafnia_less_silica_eV": 0.364, "slab_gap_eV": 1.839, "highest_filled_state_shares": {"Si": 0.0, "O": 0.95, "Hf": 0.05, "Po": 0.0, "Ca": 0.0}, "lowest_empty_state_shares": {"Si": 0.03, "O": 0.48, "Hf": 0.0, "Po": 0.48, "Ca": 0.01}, "threshold_shift_V": -1.98, "largest_force_left_eV_per_angstrom": 0.221, "dopants": {"Ca": {"effective_coordination_number": 4.75, "oxygen_bond_angstrom": 2.301, "share_of_its_oxygens_on_Si": 0.41, "share_of_its_oxygens_on_Hf": 0.47}, "Po": {"effective_coordination_number": 3.05, "oxygen_bond_angstrom": 2.033, "share_of_its_oxygens_on_Si": 0.54, "share_of_its_oxygens_on_Hf": 0.23}}, "Si_O_Si_bridges": 40, "oxygens_on_one_Si": 17, "O_O_bonds": 0}, "structure_from_the_learned_potentials": {"cell_angstrom": [10.5, 10.5, 29.0], "elements": "Si O Si O O O O O O Si O O O O Si Si O Si O Si O O O O Si O Si Si O O Si O O Si Si Si O O O Si O Si O O O Si Si Si Si O O O O O O O O O O O Si Si O O Si O O Si O O O O Hf O O O O O O O O O O O Hf Hf Hf O Hf O O O O O Hf Hf O O Hf O Hf O O O Hf O O O O Hf Hf O O Hf O O O O Hf Hf O O Hf Hf O O Hf O O Hf O O O Hf Hf O O O Hf O Hf O Hf O Po O O Po O Ca Po O O O O O Ca O O Ca O Po Ca O", "tags": "11101010110010101110000110000110000010011010110111100110111000100001110011112122211211121222111221212222121122212221211121121112211112211221222211111111111111111111", "positions_angstrom": [[4.376, 9.702, 11.671], [0.551, 0.666, 10.461], [4.81, 0.136, 16.944], [9.895, 1.526, 6.185], [6.004, 2.976, 12.285], [2.95, 8.216, 5.463], [3.991, 8.777, 12.96], [3.954, 6.67, 8.888], [8.029, 1.401, 11.714], [8.54, 9.033, 13.931], [7.539, 0.433, 5.417], [5.524, 9.154, 5.388], [1.108, 8.864, 11.685], [8.316, 4.594, 7.829], [7.397, 10.434, 11.526], [4.426, 3.384, 8.711], [0.788, 4.018, 12.9], [7.229, 4.601, 9.025], [1.639, 2.931, 10.487], [0.412, 2.685, 6.728], [1.203, 8.597, 7.374], [1.874, 0.763, 8.352], [1.94, 2.366, 6.312], [7.356, 6.167, 9.569], [7.923, 5.046, 13.809], [10.326, 4.081, 6.163], [7.068, 9.426, 5.858], [8.041, 10.284, 8.458], [0.317, 2.795, 8.357], [4.794, 8.795, 10.333], [1.422, 10.433, 11.636], [9.375, 7.399, 7.408], [2.1, 6.208, 6.957], [9.219, 7.242, 5.791], [4.06, 9.236, 6.118], [2.875, 1.327, 7.162], [7.46, 7.938, 14.443], [3.12, 4.274, 8.382], [8.546, 5.795, 5.466], [7.529, 2.932, 11.8], [5.815, 10.427, 11.948], [1.636, 7.568, 6.184], [8.244, 6.042, 12.465], [5.764, 4.244, 8.358], [7.667, 3.649, 10.309], [4.829, 3.954, 11.733], [8.265, 1.59, 6.294], [3.863, 8.266, 9.091], [1.194, 7.623, 10.522], [4.445, 3.168, 10.321], [7.553, 10.05, 9.96], [0.289, 7.352, 5.258], [3.415, 0.221, 6.119], [1.044, 6.535, 11.793], [2.386, 8.441, 9.7], [9.588, 9.929, 8.122], [6.438, 5.22, 14.356], [3.098, 0.196, 11.371], [8.226, 9.249, 12.296], [7.849, 1.303, 7.872], [10.303, 8.498, 8.172], [2.657, 5.803, 8.432], [1.497, 6.033, 9.541], [7.112, 9.356, 7.49], [8.732, 4.411, 6.285], [4.313, 8.902, 7.669], [8.168, 8.371, 5.257], [1.103, 1.799, 9.413], [1.18, 0.513, 13.094], [10.333, 7.973, 9.694], [4.19, 2.051, 7.808], [7.878, 3.098, 5.792], [5.964, 1.777, 19.675], [5.823, 3.602, 19.037], [0.694, 5.796, 19.806], [5.645, 5.967, 17.288], [0.736, 4.256, 23.742], [2.657, 9.38, 19.011], [4.237, 4.256, 23.742], [0.737, 9.505, 23.743], [9.489, 1.846, 21.733], [4.238, 0.906, 20.098], [3.508, 0.985, 17.345], [7.737, 9.504, 23.742], [9.599, 0.971, 19.121], [1.401, 8.929, 17.438], [7.271, 9.241, 18.608], [4.238, 9.504, 23.742], [3.951, 7.93, 18.728], [5.988, 9.822, 21.923], [5.986, 1.849, 21.733], [9.488, 9.821, 21.922], [7.69, 0.632, 20.012], [4.002, 5.9, 19.661], [9.139, 3.846, 16.971], [2.486, 8.354, 23.313], [4.234, 7.064, 23.68], [10.307, 7.764, 17.419], [9.488, 3.105, 23.315], [9.407, 2.815, 18.637], [4.238, 5.689, 22.212], [7.739, 4.255, 23.743], [7.74, 7.063, 23.683], [4.239, 1.815, 23.69], [9.449, 6.738, 19.4], [2.487, 4.574, 21.924], [0.764, 0.632, 20.146], [7.453, 8.21, 16.958], [9.488, 4.569, 21.92], [5.988, 3.104, 23.316], [9.488, 8.354, 23.314], [7.261, 3.072, 16.601], [0.737, 7.063, 23.687], [4.239, 0.442, 22.217], [2.482, 7.1, 21.729], [2.448, 7.074, 17.754], [0.738, 1.814, 23.688], [3.258, 4.581, 16.776], [8.88, 7.192, 16.075], [2.459, 1.169, 19.14], [2.489, 1.852, 21.735], [9.893, 8.325, 14.555], [7.75, 1.194, 15.968], [2.487, 3.106, 23.317], [2.313, 3.126, 19.053], [1.952, 9.327, 15.57], [2.204, 5.021, 18.601], [5.989, 4.572, 21.925], [5.988, 7.097, 21.731], [5.992, 5.604, 19.135], [7.796, 5.802, 20.08], [2.094, 2.659, 15.01], [0.673, 4.579, 17.04], [7.739, 0.439, 22.215], [0.737, 5.691, 22.213], [0.71, 0.337, 17.707], [8.483, 0.044, 14.499], [7.738, 1.813, 23.685], [0.739, 0.442, 22.216], [8.716, 5.783, 17.669], [7.74, 5.688, 22.213], [9.491, 7.097, 21.731], [5.987, 8.354, 23.313], [2.489, 9.826, 21.926], [2.167, 8.085, 13.908], [3.71, 4.087, 12.816], [5.408, 5.436, 11.311], [1.859, 4.602, 15.315], [5.721, 0.656, 15.703], [0.676, 0.901, 15.286], [6.771, 6.904, 11.367], [8.475, 0.228, 17.522], [9.511, 2.287, 15.762], [3.332, 6.762, 14.804], [5.911, 0.351, 18.188], [8.976, 5.328, 15.043], [5.361, 4.059, 16.051], [4.549, 8.999, 16.993], [8.341, 3.643, 13.014], [2.375, 2.412, 12.746], [5.899, 7.916, 19.242], [0.365, 4.659, 11.122], [5.52, 7.398, 15.51], [8.923, 8.661, 19.472]]}, "structure_after_r2SCAN": {"cell_angstrom": [10.5, 10.5, 29.0], "elements": "Si O Si O O O O O O Si O O O O Si Si O Si O Si O O O O Si O Si Si O O Si O O Si Si Si O O O Si O Si O O O Si Si Si Si O O O O O O O O O O O Si Si O O Si O O Si O O O O Hf O O O O O O O O O O O Hf Hf Hf O Hf O O O O O Hf Hf O O Hf O Hf O O O Hf O O O O Hf Hf O O Hf O O O O Hf Hf O O Hf Hf O O Hf O O Hf O O O Hf Hf O O O Hf O Hf O Hf O Po O O Po O Ca Po O O O O O Ca O O Ca O Po Ca O", "tags": "11101010110010101110000110000110000010011010110111100110111000100001110011112122211211121222111221212222121122212221211121121112211112211221222211111111111111111111", "positions_angstrom": [[4.404, 9.706, 11.636], [0.555, 0.658, 10.438], [4.811, 0.105, 16.733], [9.895, 1.526, 6.185], [6.113, 2.86, 12.191], [2.95, 8.216, 5.463], [3.986, 8.787, 12.912], [3.954, 6.67, 8.888], [8.119, 1.312, 11.567], [8.437, 8.933, 13.764], [7.539, 0.433, 5.417], [5.524, 9.154, 5.388], [1.125, 8.856, 11.656], [8.316, 4.594, 7.829], [7.416, 10.374, 11.461], [4.426, 3.384, 8.711], [0.878, 4.038, 12.847], [7.228, 4.638, 9.023], [1.618, 2.949, 10.466], [0.412, 2.685, 6.728], [1.203, 8.597, 7.374], [1.874, 0.763, 8.352], [1.94, 2.366, 6.312], [7.352, 6.162, 9.641], [8.135, 4.933, 13.584], [10.326, 4.081, 6.163], [7.068, 9.426, 5.858], [8.041, 10.284, 8.458], [0.317, 2.795, 8.357], [4.816, 8.783, 10.321], [1.442, 10.422, 11.601], [9.375, 7.399, 7.408], [2.1, 6.208, 6.957], [9.219, 7.242, 5.791], [4.06, 9.236, 6.118], [2.875, 1.327, 7.162], [7.32, 7.779, 14.031], [3.12, 4.274, 8.382], [8.546, 5.795, 5.466], [7.621, 2.833, 11.672], [5.85, 10.403, 11.94], [1.636, 7.568, 6.184], [8.537, 5.908, 12.246], [5.764, 4.244, 8.358], [7.718, 3.602, 10.22], [4.93, 3.889, 11.751], [8.265, 1.59, 6.294], [3.885, 8.259, 9.091], [1.203, 7.613, 10.494], [4.43, 3.153, 10.33], [7.466, 9.998, 9.898], [0.289, 7.352, 5.258], [3.415, 0.221, 6.119], [1.072, 6.517, 11.766], [2.4, 8.434, 9.685], [9.588, 9.929, 8.122], [6.588, 5.14, 13.9], [3.12, 0.192, 11.31], [8.287, 9.157, 12.108], [7.849, 1.303, 7.872], [10.303, 8.498, 8.172], [2.657, 5.803, 8.432], [1.487, 6.029, 9.522], [7.112, 9.356, 7.49], [8.732, 4.411, 6.285], [4.313, 8.902, 7.669], [8.168, 8.371, 5.257], [1.102, 1.802, 9.408], [1.229, 0.514, 13.049], [10.335, 7.967, 9.686], [4.19, 2.051, 7.808], [7.878, 3.098, 5.792], [6.062, 1.726, 19.434], [5.913, 3.539, 18.832], [0.8, 5.72, 19.59], [5.921, 5.772, 16.891], [0.839, 4.171, 23.481], [2.622, 9.339, 18.904], [4.341, 4.172, 23.482], [0.84, 9.421, 23.482], [9.592, 1.762, 21.472], [4.376, 0.77, 19.826], [3.507, 0.927, 17.17], [7.84, 9.42, 23.481], [9.653, 0.936, 18.921], [1.455, 8.882, 17.29], [7.317, 9.191, 18.366], [4.342, 9.42, 23.482], [3.932, 7.889, 18.733], [6.091, 9.738, 21.662], [6.089, 1.764, 21.472], [9.592, 9.737, 21.661], [7.753, 0.519, 19.756], [4.112, 5.804, 19.388], [9.167, 3.741, 16.725], [2.59, 8.27, 23.052], [4.337, 6.98, 23.419], [10.393, 7.669, 17.205], [9.592, 3.02, 23.054], [9.399, 2.77, 18.421], [4.341, 5.605, 21.952], [7.843, 4.171, 23.482], [7.843, 6.979, 23.422], [4.342, 1.73, 23.429], [9.525, 6.637, 19.232], [2.59, 4.489, 21.663], [0.823, 0.592, 19.915], [7.507, 8.234, 16.628], [9.592, 4.484, 21.659], [6.091, 3.02, 23.055], [9.592, 8.269, 23.053], [7.264, 3.026, 16.303], [0.841, 6.978, 23.426], [4.342, 0.358, 21.956], [2.585, 7.016, 21.468], [2.558, 7.065, 17.597], [0.842, 1.73, 23.428], [3.369, 4.559, 16.596], [8.931, 7.092, 15.951], [2.544, 1.114, 19.006], [2.593, 1.768, 21.474], [9.786, 8.266, 14.412], [7.692, 1.087, 15.839], [2.591, 3.022, 23.056], [2.392, 3.068, 18.857], [2.011, 9.286, 15.412], [2.314, 4.944, 18.42], [6.092, 4.488, 21.664], [6.092, 7.013, 21.47], [6.113, 5.531, 18.779], [7.868, 5.706, 19.825], [2.181, 2.656, 14.89], [0.726, 4.478, 16.84], [7.842, 0.355, 21.954], [0.84, 5.607, 21.952], [0.754, 0.272, 17.518], [8.218, -0.072, 14.297], [7.841, 1.729, 23.424], [0.842, 0.357, 21.955], [8.788, 5.694, 17.472], [7.843, 5.604, 21.952], [9.594, 7.013, 21.47], [6.091, 8.27, 23.052], [2.592, 9.741, 21.665], [2.21, 8.044, 13.816], [3.901, 3.978, 12.94], [5.463, 5.358, 11.276], [1.944, 4.582, 15.185], [5.63, 0.582, 15.418], [0.827, 0.924, 15.261], [6.85, 6.782, 11.528], [8.579, 0.131, 17.316], [9.502, 2.14, 15.572], [3.39, 6.736, 14.664], [6.06, 0.404, 17.83], [9.094, 5.227, 14.866], [5.395, 4.009, 15.568], [4.548, 8.983, 16.928], [8.533, 3.516, 12.825], [2.448, 2.389, 12.665], [5.952, 7.799, 18.902], [0.352, 4.676, 11.119], [5.522, 7.46, 15.425], [8.922, 8.528, 19.21]]}, "run_times": ["melt and quench of 2 cells with the learned potential PET-MAD, 64 runs (164 atoms): 1,978 to 8,835 s each on 4 vCPUs (AMD EPYC, Intel Xeon).", "r²SCAN relaxation, 127 runs (164 atoms): 495 to 2,556 s each on 16 vCPUs (AMD EPYC, Intel Xeon).", "HSE06 single point, 4 runs (164 atoms): 1,406 to 2,789 s each on 16 vCPUs (Intel Xeon)."]}